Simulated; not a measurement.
{"formula": "Ag2Hf(PO4)2", "space_group": "P-3", "property": "elastic stiffness", "method": {"name": "r²SCAN, from the stresses under strains of about 1% with the atoms relaxed, at 0 K", "program": "dft", "known_error": "In our tests of r²SCAN on semiconductors and insulators without moments, the bulk modulus was typically 6% from the measured one (167 crystals), and the shear modulus 4%, mostly too high (57)."}, "notes": ["The constants are the independent ones, in Voigt's notation, with x along a and y in the plane of a and b.", "The first three moduli are a polycrystal's, as Hill's means of Reuss's and Voigt's bounds, and they give the sound speeds and the Debye temperature. The hydrostatic bulk modulus is a single crystal's, in the limit of zero pressure. The minimum conductivity is Cahill's estimate of what vibrations alone would carry in the same solid fully disordered, at high temperature, and isn't the crystal's.", "An elastically stable crystal can still have unstable vibrations.", "The values leave out spin–orbit coupling.", "The remaining notes are on the crystal's structure and ground state.", "r²SCAN puts Cu's and Ag's filled d levels too high, so such a compound's gap is typically 0.8 to 1.5 eV too narrow, and can close."], "caution": "Some of these results are doubtful; see the notes after them.", "values": {"bulk_modulus_GPa": 73.3, "shear_modulus_GPa": 18.1, "young_modulus_GPa": 50.2, "poisson_ratio": 0.39, "elastically_stable": true, "elastic_constants_GPa": {"C11": 108, "C12": 31.5, "C13": 68.9, "C33": 138, "C44": 7.5, "C14": 2.3, "C15": 2.4}, "density_g_per_cm3": 5.27, "hydrostatic_bulk_modulus_GPa": 69.7, "bulk_modulus_bounds_GPa": [69.7, 77.0], "shear_modulus_bounds_GPa": [13.2, 23.0], "universal_anisotropy_index": 3.8, "bulk_over_shear_modulus": 4.05, "young_moduli_along_x_y_z_GPa": [72.1, 72.1, 69.9], "linear_compressibilities_along_x_y_z_per_TPa": [7.08, 7.08, 0.17], "longitudinal_sound_speed_km_per_s": 4.3, "transverse_sound_speed_km_per_s": 1.85, "mean_sound_speed_km_per_s": 2.09, "debye_temperature_K": 258, "minimum_lattice_thermal_conductivity_W_per_m_K": 0.76}, "structure": {"cell": {"a": 5.025, "c": 8.416}, "sites": [["Ag", "2d", "1/3", "2/3", 0.3482], ["Hf", "1a", 0, 0, 0], ["P", "2d", "1/3", "2/3", 0.7901], ["O", "2d", "1/3", "2/3", 0.6119], ["O", "6g", 0.0652, 0.3614, 0.8556]], "relaxed_in": "r²SCAN", "starting_structure": "a calculated one, made by putting other elements into a structure from the Materials Project or the Crystallography Open Database and relaxing it with the learned potential PET-OMat"}, "ground_state": {"method": "r²SCAN", "program": "dft", "energy_above_hull_meV_per_atom": 51, "magnetic_order": "none"}, "notes_on_the_results": {"notes": ["The crystal is so anisotropic that its polycrystal's shear modulus, and what follows from that, is only a rough guide."]}, "run_times": {"this_property": ["r²SCAN relaxation in a fixed cell for the elastic constants, 5 runs (13 atoms, 150 k-points): from 8 s (1 step) to 26 s (6 steps) on 16 vCPUs (AMD EPYC), summing to 98 s."]}}